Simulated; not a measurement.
{"formula": "SrRu2P2", "space_group": "I4/mmm", "property": "band gap", "method": {"name": "HSE06, without phonons or spin–orbit coupling", "program": "dft", "known_error": "In our tests HSE06 closed several narrow gaps, of up to 0.3 eV, and an optical one of 0.75 eV. A zero can also be false where the real crystal has a lower symmetry."}, "values": {"band_gap_eV": 0.0}, "structure": {"cell": {"a": 4.029, "c": 11.359}, "sites": [["Sr", "2a", 0, 0, 0], ["Ru", "4d", 0, 0.5, 0.25], ["P", "4e", 0, 0, 0.3496]], "relaxed_in": "r²SCAN", "starting_structure": "a calculated one from the Materials Project"}, "ground_state": {"method": "r²SCAN", "program": "dft", "energy_above_hull_meV_per_atom": 0, "band_gap_eV": 0.0, "magnetic_order": "none"}, "run_times": {"this_property": ["HSE06 single point with band energies (5 atoms, 147 k-points, bands at 5 k-points): 32 s on 16 vCPUs (AMD EPYC)."]}}